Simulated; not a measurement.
{"formula": "ZrSi2", "space_group": "Cmcm", "property": "dilute substitutional solute", "of": {"solute": "Sb"}, "method": {"name": "r²SCAN supercell, relaxed in a fixed cell and corrected for its strain", "program": "dft", "known_error": "In pure non-magnetic metals, plain r²SCAN missed 22 measured heats of solution by 0.13 eV on average and up to 0.5, 32 changes of volume by 0.6 Å³ and up to 3.8, with transition metals' the worst, and 18 bindings with a vacancy by 0.07 eV and up to 0.2, and all three heats at saturation were 0.3 to 0.7 eV too high; no compound was checked."}, "notes": ["One atom of Sb took the place of one of Si or Zr in a supercell of 54 atoms that repeats every 9.3 Å, and the atoms were relaxed in the fixed cell. Each of three unlike sites was calculated.", "No site between the atoms was calculated. Each relaxation kept its starting symmetry, so a lower form with less would have been missed. Zero-point motion and the entropy of vibrations are left out.", "An element's sites are numbered in the order in which the structure lists them."], "caution": "Some of these results are doubtful; see the notes after them.", "structure": {"cell": {"a": 3.687, "b": 14.87, "c": 3.666}, "sites": [["Zr", "4c", 0, 0.1059, 0.25], ["Si", "4c", 0, 0.4483, 0.25], ["Si", "4c", 0, 0.7497, 0.25]], "relaxed_in": "r²SCAN", "starting_structure": "a measured one from the Crystallography Open Database"}, "values": {"replaces": "Si", "site": ["Si", "4c", 0, 0.7497, 0.25], "heat_of_solution_from_its_element_eV": 0.78, "chemical_potential_of_the_replaced_atom_for_that_heat_from_its_element_eV": -0.01, "heat_of_solution_at_saturation_eV": 0.78, "change_of_volume_Å3_per_solute_atom": 10.2}, "ground_state": {"method": "r²SCAN", "program": "dft", "energy_above_hull_meV_per_atom": 0, "magnetic_order": "none"}, "notes_on_the_results": {"notes": ["Its heat of solution on Si2 is 0.78 eV, counted from rhombohedral Sb (space group R-3m). That is for the growth of the host that favours the solute most, with a chemical potential, counted from the element at 0 K, of −0.01 eV for Si, in equilibrium with solid ZrSi from the Materials Project. It would be 1.63 eV on Si1 and 3.34 eV on Zr, in the growth that favours each. None of the compounds of Sb that were calculated would form first in that growth, so the heat at saturation is the same. The higher that is, the less dissolves.", "Relaxing moves the nearest atoms: 4 Si by 0.13 Å outwards on average; 4 Zr by 0.05 Å outwards on average. By the cell's stress and the host's bulk modulus, each atom of Sb would swell the crystal by 10.2 Å³, or 61% of a mean atom's volume. For the fixed cell's strain, 0.03 eV has been taken off its energy there. For so large a misfit, larger cells changed the heats by up to 0.2 eV in our tests. No moment was put on the solute."]}, "run_times": {"this_property": ["Choice of a supercell: 2 s on 16 vCPUs (Intel Xeon).", "r²SCAN single point, 3 runs (6 atoms, 1,728 k-points): 17 to 21 s each on 4 vCPUs (AMD EPYC), summing to 55 s.", "r²SCAN single point, 6 runs (54 atoms): from 23 s (16 k-points, spin-polarised) to 1.7 min (192 k-points) on 16 vCPUs (AMD EPYC), summing to 6.2 min.", "r²SCAN relaxation in a fixed cell, 6 runs (54 atoms, 16 k-points): from 23 s (4 steps) to 32 s (6 steps) on 16 vCPUs (AMD EPYC), summing to 2.6 min.", "Together these used 2.4 vCPU-hours.", "Its runs, timed or not, include those on the perfect crystal, but not any shared ones behind its elements' energies and its competing phases."]}}